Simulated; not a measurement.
{"formula": "Pa6P2Te3S", "space_group": "C2/m", "property": "Bader charges", "method": {"name": "r²SCAN+rVV10, with Bader's analysis of the density", "program": "our DFT code", "known_error": "In our tests on over 100 crystals, our DFT code's and VASP's mean charges of an element differed by 0.01 e in the median, and by about 0.3 e at most, in perchlorates, where our DFT code's match a calculation with all the electrons."}, "notes": ["A Bader charge is not an oxidation state: in a salt it's usually smaller, and in an alloy it also counts how the atoms share the space.", "Our own script averages the atoms' charges, and gives any maximum of the density on a bond between two like atoms of a non-metal or metalloid to those atoms.", "Electrons between the atoms, as in an electride, count as an atom's unless the density has a maximum there.", "The values leave out spin–orbit coupling.", "The remaining notes are on the crystal's structure and ground state.", "Few compounds of Pa have been made, so a missing competing phase is likelier than usual.", "DFT can miss strong correlation in the 5f bands of protactinium, so the real states at the Fermi level may be quite different."], "structure": {"cell": {"a": 7.01, "b": 12.153, "c": 7.373, "beta": 108.51}, "sites": [["Pa", "4i", 0.236, 0, 0.2028], ["Pa", "8j", 0.233, 0.3339, 0.2015], ["P", "4g", 0, 0.1662, 0], ["Te", "2c", 0, 0, 0.5], ["Te", "4h", 0, 0.332, 0.5], ["S", "2b", 0, 0.5, 0]], "relaxed_in": "r²SCAN+rVV10", "starting_structure": "a calculated one from the Alexandria database"}, "values": {"mean_charges_e": {"Pa": 1.55, "P": -1.93, "Te": -1.22, "S": -1.77}, "mean_basin_volumes_Å3": {"Pa": 22.2, "P": 22.8, "Te": 32.5, "S": 21.2}}, "ground_state": {"method": "r²SCAN+rVV10", "program": "our DFT code", "energy_above_hull_meV_per_atom": 28, "magnetic_order": "none"}, "run_times": {"this_property": ["Our DFT code, r²SCAN+rVV10 single point with Bader charges (12 atoms, 288 k-points): 60 s on 16 vCPUs (Intel Xeon)."]}}